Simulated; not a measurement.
{"formula": "Ba2TmRuO6", "space_group": "Fm-3m", "property": "orbital make-up of the electronic states", "method": {"name": "r²SCAN, with Löwdin's projections of the states", "program": "our DFT code", "known_error": "In our tests on 61 crystals, our DFT code and VASP agreed within 0.05 eV on a centre and 1 point on a share nine times in ten, but another choice of orbitals often changes a share by 10 to 60% of itself, and typically moves a centre by 0.1 eV, or by 0.3 for an early metal's d and 0.7 for a metal's p."}, "notes": ["Our DFT code projects the states on free atoms' orbitals, made orthogonal by Löwdin's method, and our own script averages over energy, so counts and shares are approximate.", "A shell's centre is the mean energy of the middle 80% of its filled states, over all its element's atoms, and its marks are the means around their 10% and 90% points. Its count includes its share of the bonds, so a formally empty shell has one too.", "What a shell has below the lowest energy that is counted, as in the 2s bands of N, O and F, is left out, so its count can be short.", "Energies are from the valence-band top, and states are counted down to −12 eV, or −17 for Ba 5p. A shell may have gaps between its marks, so its centre is a mean and needn't be a level. Weight in a distant band can pull a mark far out, and the centre too.", "The shares of the highest filled and the lowest empty state are means over any states that are degenerate with them. Those within 0.3 eV can differ, since a flatter band nearby can outweigh that state.", "The rest of the states lies in shells that aren't named, such as most elements' outer s, or in no orbital, as between the atoms. Most metals' empty p shells aren't projected on, so their neighbours' counts and shares take in part of that weight.", "The empty d shell of Ba is projected on for the shares, and not for the counts.", "The d shells of Ba and Tm are wide enough to take in part of the neighbours' states, so their weight in the filled states can be too high.", "These states are calculated without spin–orbit coupling, which would split Ba 5p.", "The remaining notes are on the crystal's structure and ground state.", "Tm is calculated as trivalent, with its 4f electrons held in the core, so their moment and levels are left out. Its PAW file is pslibrary's, regenerated with an added f projector that was set by agreement with VASP.", "Tm's empty 4f level may really lie below the conduction band, and narrow the gap.", "r²SCAN can choose the wrong magnetic order, or give one to a crystal that really has none."], "caution": "The crystal's structure or ground state is in some doubt; see the notes after the results.", "values": {"filled_shells": {"Ba 5p": {"electrons_per_atom": 5.9, "centre_eV": -11.25, "lower_mark_eV": -11.5, "upper_mark_eV": -10.3}, "Tm 5d": {"electrons_per_atom": 1.4, "centre_eV": -3.28, "lower_mark_eV": -7.6, "upper_mark_eV": -1.4}, "Ru 4d": {"electrons_per_atom": 5.5, "centre_eV": -4.22, "lower_mark_eV": -5.7, "upper_mark_eV": -0.4}, "O 2p": {"electrons_per_atom": 5.0, "centre_eV": -2.58, "lower_mark_eV": -5.1, "upper_mark_eV": -1.0}}, "shares_within_0.3_eV_of_the_valence_band_top_percent": {"O 2p": 55, "Ru 4d": 37, "Ba 5d": 3, "Tm 5d": 1, "the rest": 3}, "shares_within_0.3_eV_of_the_conduction_band_bottom_percent": {"Ru 4d": 64, "O 2p": 20, "Tm 5d": 10, "Ba 5d": 4, "the rest": 2}, "shares_of_the_highest_filled_state_percent": {"O 2p": 57, "Ru 4d": 38, "Ba 5d": 3, "the rest": 2}, "shares_of_the_lowest_empty_state_percent": {"Ru 4d": 66, "O 2p": 15, "Tm 5d": 13, "Ba 5d": 4, "the rest": 2}}, "structure": {"cell": {"a": 8.291}, "sites": [["Ba", "8c", 0.25, 0.25, 0.25], ["Tm", "4a", 0, 0, 0], ["Ru", "4b", 0.5, 0.5, 0.5], ["O", "24e", 0.2637, 0, 0]], "relaxed_in": "r²SCAN", "starting_structure": "a calculated one from the Materials Project"}, "ground_state": {"method": "r²SCAN", "program": "our DFT code", "energy_above_hull_meV_per_atom": 0, "magnetic_order_without_4f_moments": "antiferromagnetic"}, "notes_on_the_results": {"notes": ["The highest energy at which Ba 5p holds most of the states is −10.97 eV, and the next band begins 4.85 eV above that.", "The remaining notes are on the crystal's structure and ground state.", "Without a U, the gap in r²SCAN of a compound with moments on an open d shell can be several times too narrow.", "The ground state leaves out spin–orbit coupling, which is strong on Ru, and can change or remove the moments, and with them the order and any gap."]}, "run_times": {"this_property": ["Our DFT code, r²SCAN single point with density of states, 2 runs (20 atoms, 100 k-points, 700-point k-mesh for the density of states, spin-polarised): 44 to 49 s each on 16 vCPUs (AMD EPYC).", "Of these, the runs added for the analysis of the shells (methods run: r²SCAN) used 13 vCPU-minutes.", "Of these, the runs added for the analysis of the band edges (methods run: r²SCAN) used 12 vCPU-minutes.", "A calculation may also rest on runs that weren't added for it."]}}